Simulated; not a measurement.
{"formula": "Sc5Pt6Al", "space_group": "Immm", "property": "electric field gradients and quadrupole couplings", "method": {"name": "r²SCAN", "program": "dft", "known_error": "These runs use's own PAW data, which differ from the ground state's."}, "notes": ["The gradients are for atoms at rest. Vzz is the tensor's principal value of largest size. A coupling is the size of eQVzz/h, for the isotope's tabulated quadrupole moment Q (Stone, IAEA, INDC(NDS)-0833, 2021). A site's number counts its element's sites in the structure's order.", "Spin–orbit coupling is left out, which can move the gradients at and beside Pt. In our tests it moved some heavy elements' by next to nothing, and Bi's in Bi₂Se₃ by over half."], "caution": "Some of these results are doubtful; see the notes after them.", "values": {"sites": {"Sc1": {"Vzz_1e21_V_per_m2": -0.7, "asymmetry": 0.37, "isotope": "45Sc", "quadrupole_coupling_size_MHz": 3.7, "highest_NQR_line_MHz": 0.782}, "Sc2": {"Vzz_1e21_V_per_m2": 0.35, "asymmetry": 0.26, "isotope": "45Sc", "quadrupole_coupling_size_MHz": 1.84, "highest_NQR_line_MHz": 0.392}, "Sc3": {"Vzz_1e21_V_per_m2": 0.08, "asymmetry": 0.79, "isotope": "45Sc", "quadrupole_coupling_size_MHz": 0.431, "highest_NQR_line_MHz": 0.086}, "Pt1": {"Vzz_1e21_V_per_m2": -7.01, "asymmetry": 0.96, "Vzz_axis": "along a"}, "Pt2": {"Vzz_1e21_V_per_m2": -7.22, "asymmetry": 0.19, "Vzz_axis": "along its bonds to Al and Sc"}, "Al": {"Vzz_1e21_V_per_m2": -0.48, "asymmetry": 0.49, "isotope": "27Al", "quadrupole_coupling_size_MHz": 1.69, "highest_NQR_line_MHz": 0.487}}}, "structure": {"cell": {"a": 4.599, "b": 6.482, "c": 13.802}, "sites": [["Sc", "2a", 0, 0, 0], ["Sc", "4i", 0, 0, 0.3341], ["Sc", "4j", 0.5, 0, 0.1675], ["Pt", "4h", 0, 0.2459, 0.5], ["Pt", "8l", 0, 0.2569, 0.1609], ["Al", "2d", 0.5, 0, 0.5]], "relaxed_in": "r²SCAN", "starting_structure": "a calculated one from the Alexandria database"}, "ground_state": {"method": "r²SCAN", "program": "dft", "energy_above_hull_meV_per_atom": 47, "magnetic_order": "none"}, "notes_on_the_results": {"notes": ["By Löwdin's projections in the DFT code, Pt1's d orbitals hold 9.05 electrons, and dxy + dx²−y² − (dxz + dyz)/2 − dz² is 0.00, with z along the axis of Vzz; Pt2's d orbitals hold 9.05 electrons, and dxy + dx²−y² − (dxz + dyz)/2 − dz² is 0.00, with z along the axis of Vzz. These counts move charge from anions to cations, so they compare only between sites with like neighbours, and to about 0.03 electron. A positive imbalance makes Vzz more positive, but uneven p orbitals, which aren't counted, often outweigh it.", "The gradient at Pt1 and Pt2 is what is left of large parts that cancel.", "At Sc1, Sc2, Sc3 and Al, a coarser mesh of k-points may change the gradient by up to a quarter, or by 0.04 × 10²¹ V/m² where it is small.", "We haven't compared a gradient at Pt1 and Pt2 with measurement, so the known error doesn't cover it.", "Where the asymmetry is near 1, Vzz's sign and axis say little."]}, "run_times": {"this_property": ["r²SCAN single point with electric field gradients (12 atoms, 960 k-points): 2.1 min on 4 vCPUs (Intel Xeon).", "r²SCAN single point with electric field gradients on a coarser k-mesh as a check (12 atoms, 480 k-points): 32 s on 4 vCPUs (Intel Xeon).", "r²SCAN single point (12 atoms, 480 k-points): 17 s on 16 vCPUs (AMD EPYC).", "Together these used 15 vCPU-minutes."]}}